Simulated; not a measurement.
{"formula": "Li2PoBr6", "space_group": "P-31m", "property": "refractive index and optical absorption", "method": {"name": "r²SCAN+rVV10 by independent particles, moved to HSE06's gap, without excitons, local fields, phonons or spin–orbit coupling", "program": "dft", "known_error": "In our tests on 54 crystals with direct gaps over 1.2 eV, it missed the refractive index measured below the gap by 3% on average, while Abbe numbers were about a quarter too high, and absorption near the edge was often only half the measured."}, "notes": ["Local fields would lower the index and the absorption most for light polarised perpendicular to its layers. In our tests on four layered semiconductors, that index less the one within the layers was 0.2 to 0.6 too high, so a large birefringence may be half the real one, and a small one many times too small or of the wrong sign.", "The onsets share the error of HSE06's gap. We have no test against measurement on compounds of Po or At, and in our tests on 56 of Tl, Pb or Bi, HSE06 without spin–orbit coupling missed the measured gap by 0.5 eV on average, and was usually too wide.", "The remaining notes are on the crystal's structure and ground state.", "Nearly all the compounds of Po from which the hull is built are copies of like elements' compounds, so a missing competing phase is likelier than usual.", "Without spin–orbit coupling, the gap in r²SCAN+rVV10 of a compound of Pb, Bi or Po can be far wider than the real one, as it is in PbTe and Bi₂Te₃.", "With spin–orbit coupling a gap in r²SCAN+rVV10 is usually too narrow, so it needn't be nearer the real one than the gap without."], "caution": "Some of these results are doubtful; see the notes after them.", "values": {"refractive_index_at_long_wavelengths": 2.25, "electronic_permittivity": 5.08, "refractive_index_at_589_nm": 2.42, "refractive_index_at_589_nm_by_polarisation": {"across c": 2.45, "along c": 2.36}, "birefringence_at_long_wavelengths": 0.069, "birefringence_at_589_nm": 0.085, "abbe_number": 9.4, "onset_of_direct_absorption_at_1_per_μm_eV": 3.49, "onset_above_band_gap_eV": 0.02, "onset_of_direct_absorption_at_10_per_μm_eV": 3.62, "direct_absorption_at_589_nm_per_μm": 0, "efficiency_of_an_ideal_solar_cell_0.5_μm_thick_by_direct_absorption_percent": 1.3}, "structure": {"cell": {"a": 6.79, "c": 6.302}, "sites": [["Li", "2c", "1/3", "2/3", 0], ["Po", "1a", 0, 0, 0], ["Br", "6k", 0.3385, 0, 0.2473]], "relaxed_in": "r²SCAN+rVV10", "starting_structure": "a calculated one, made by putting other elements into a structure from the Materials Project or the Crystallography Open Database, with its cell estimated from like compounds, by learned potentials and a fit to DFT's volumes"}, "ground_state": {"method": "r²SCAN+rVV10", "program": "dft", "energy_above_hull_meV_per_atom": 0, "magnetic_order": "none"}, "notes_on_the_results": {"notes": ["Every transition is moved up by 0.41 eV, which makes the least direct gap 3.48 eV, as in HSE06. That is also its band gap.", "The transition across r²SCAN+rVV10's least direct gap, at A, is allowed: its Kane energy 2|p|²/m is 1.46 eV, as a mean over polarisations (0.00 across c and 4.4 along c).", "The polarisations' onsets lie close together: their spread, from where one reaches 1 per μm to where all do, is 0.07 eV.", "Up to 10 eV, the mean ε₂, smoothed by 0.1 eV, has peaks of 10 at 4.0 eV and 12 at 4.6 eV.", "Spin–orbit coupling, which is left out, narrows the least direct gap by 1.32 eV, and may move the onsets by as much. The Abbe number would be lower, with the edge so near to blue light. A solar cell's efficiency could be far from this one."]}, "run_times": {"this_property": ["HSE06 single point with band energies (9 atoms, 3×3×3 k-mesh, bands at 5 k-points): 18 s on 16 vCPUs (AMD EPYC).", "r²SCAN+rVV10 single point with independent-particle optics, 2 runs (9 atoms, 80 k-points): 16 s (1 k-point for the optics, 20 empty bands) and 2.9 min (46 empty bands, k·p interpolation between the k-points) on 4 vCPUs (Intel Xeon).", "Together these used 17 vCPU-minutes."]}}